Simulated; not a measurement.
{"molecule": "LaCl3(NCMe)", "what": "The cross section and rate for the ionisation of (acetonitrile)trichlorolanthanum by electrons, with its polarisability, in the gas", "formula": "C2H3Cl3LaN", "ligands": {"NCMe": "acetonitrile"}, "about": "Each species is calculated as one molecule in vacuum, in its lowest form found. Molecules are chosen to fill series, and some have never been made.", "series": ["The ions of MCl3(NCMe), in the gas", "The ions of LaCl3L (L neutral), in the gas"], "method": {"structure": "The lowest form found of the neutral, a singlet, from starts that the learned potential OrbMol-v2 proposed. It was relaxed in ωB97X-D3(BJ), in PySCF.", "cross_section": "The binary-encounter-Bethe (BEB) model of Kim and Rudd (Phys. Rev. A 50, 3954), a formula with no fitted constant, on the binding and kinetic energies of Hartree–Fock orbitals from PySCF 2.15.1. Those are in def2-TZVP. The level with the largest share (94%) of the orbital that ωB97X-D3(BJ)'s ion lacks is moved to ωB97M-V's vertical ionisation energy, as is any that lies above that, and the others keep Hartree–Fock's energies, which are often too deep. The rates depend strongly on those levels, so they're rougher than the peak. It's the total over all the ions that a collision gives, but leaves out excitation followed by autoionisation. Orbitals of like energies are listed together. Atoms beyond Ne have that basis uncontracted, and SBKJC core potentials, after Huo and Kim (Chem. Phys. Lett. 319, 576). Ionisation from those cores is left out.", "on_G₀W₀'s_levels": "The same sum, on ωB97X-D3(BJ)'s orbitals in that basis, with their binding energies from PySCF's G₀W₀ (density-fitted, by analytic continuation), and with no level moved. Each estimates a band of the photoelectron spectrum, without spin–orbit coupling, though beyond about 20 eV a real band often breaks up into satellites. Levels that DFT puts deeper than 40 eV only keep DFT's energies, and are marked so. A level's make-up is Löwdin's, in the free atoms' orbitals.", "dipole_and_polarisability": "ωB97M-V without its VV10 term, in PySCF, with all electrons in x2c-TZVPPall and diffuse functions. The polarisability is the electronic part alone, from the dipole in small static fields."}, "checks_against_measurements": ["On 1 measured peak cross section of a transition metal's compound, BEB on Hartree–Fock's levels is off by 0.30 Å² (2.0%), but that is too few to judge. BEB on G₀W₀'s levels is off by 9.7%.", "The rates, and the cross sections away from the peak, aren't checked.", "On 23 measured first photoelectron bands of transition metals' compounds (mostly closed shells), G₀W₀ is off by a mean of 0.25 eV (2.6%) and at most 0.7 eV, which passes the limit of 5% that was set beforehand. Their deeper levels aren't checked.", "On 16 measured polarisabilities (of hydrides, halides, three metallocenes and OsO4), ωB97M-V is off by a mean of 0.31 Å³ (3.6%), which passes the limit of 6% that was set beforehand, as do its trends. It had no case like this one, so this counts as unchecked."], "vertical_ionisation_energy_eV": {"ωB97M-V": 10.51, "PBE0-D3(BJ)": 9.88, "r²SCAN-D4": 9.56, "B2GP-PLYP-D3(BJ)": 10.26, "CCSD(T)": 10.57}, "Hartree–Fock_orbitals_[binding_eV,kinetic_eV,electrons]": [[11.3, 23.1, 6, "moved to the ionisation energy"], [11.6, 21.7, 6], [12.3, 22.7, 6], [15.2, 37.8, 4], [18.4, 49.9, 2], [18.8, 27.2, 4], [20.9, 42.0, 2], [26.3, 21.1, 4], [27.5, 16.7, 2], [28.8, 23.0, 2], [29.8, 17.8, 4], [30.1, 38.3, 2], [35.9, 60.6, 2], [49.3, 17.0, 2], [309.1, 435.8, 4], [426.0, 602.0, 2]], "BEB_cross_section_Å²": {"12 eV": 0.761, "15 eV": 3.82, "20 eV": 8.48, "30 eV": 14.6, "50 eV": 19.7, "70 eV": 20.6, "100 eV": 19.8, "200 eV": 15.4, "500 eV": 8.89, "1000 eV": 5.35}, "its_peak": {"eV": 70, "Å²": 20.6}, "BEB_rate_coefficient_for_Maxwellian_electrons_m³_per_s": {"kT = 2 eV": {"value": 5.4e-16, "with_the_methods'_highest_and_lowest_ionisation_energies": [5.3e-16, 8e-16]}, "kT = 3 eV": {"value": 4.6e-15, "with_the_methods'_highest_and_lowest_ionisation_energies": [4.6e-15, 6e-15]}, "kT = 5 eV": {"value": 3e-14, "with_the_methods'_highest_and_lowest_ionisation_energies": [3e-14, 3.5e-14]}, "kT = 10 eV": {"value": 1.5e-13, "with_the_methods'_highest_and_lowest_ionisation_energies": [1.5e-13, 1.7e-13]}}, "on_G₀W₀'s_levels": {"G₀W₀_levels_[binding_eV,kinetic_eV,electrons,make-up]": [[10.7, 23.1, 8, "97% Cl 3p"], [11.0, 21.7, 4, "89% Cl 3p"], [11.4, 22.7, 6, "86% Cl 3p"], [14.7, 39.2, 4, "50% N 2p, 37% C 2p"], [16.4, 51.5, 2, "57% N 2p"], [17.9, 28.0, 4, "63% C 2p, 25% H 1s"], [19.3, 41.5, 2, "50% C 2p"], [22.5, 18.8, 4, "76% Cl 3s"], [23.1, 15.3, 2, "86% Cl 3s"], [26.6, 20.3, 4, "78% La 5p"], [26.6, 27.8, 2, "69% La 5p"], [26.6, 36.5, 2, "34% C 2s, 25% La 5p"], [30.9, 61.4, 2, "43% N 2s, 29% C 2s"], [44.5, 17.3, 2, "98% La 5s", "DFT's"], [282.9, 435.3, 4, "99% C 1s", "DFT's"], [394.5, 601.3, 2, "99% N 1s", "DFT's"]], "BEB_cross_section_Å²": {"12 eV": 1.17, "15 eV": 4.6, "20 eV": 9.66, "30 eV": 16.5, "50 eV": 21.9, "70 eV": 22.7, "100 eV": 21.7, "200 eV": 16.7, "500 eV": 9.59, "1000 eV": 5.75}, "its_peak": {"eV": 68, "Å²": 22.7}, "BEB_rate_coefficient_for_Maxwellian_electrons_m³_per_s": {"kT = 2 eV": 6.7e-16, "kT = 3 eV": 5.5e-15, "kT = 5 eV": 3.5e-14, "kT = 10 eV": 1.7e-13}, "agreement": "Its first level, at 10.62 eV, is 1% above ωB97M-V's vertical ionisation energy without its spin–orbit shift. Its peak is 10% above that on Hartree–Fock's levels, and its rate at kT = 3 eV is 19% above theirs."}, "in_ωB97M-V": {"dipole_moment_D": 10.45, "mean_polarisability_Å³": 17.6}, "atoms_in_ωB97X-D3(BJ)_Å": "La 0.000 0.000 0.000; Cl -1.710 -1.697 1.015; Cl -0.985 2.184 -1.050; Cl 2.334 0.163 1.172; C 1.657 -2.503 -4.265; C 1.154 -1.809 -3.090; N 0.760 -1.263 -2.164; H 1.539 -1.863 -5.140; H 2.713 -2.734 -4.120; H 1.095 -3.427 -4.407", "run_times": ["ωB97X-D3(BJ) relaxations of a neutral species, with its vibrations, and its single points in four functionals and with spin–orbit coupling, and its ions at that structure, its Hartree–Fock orbitals and its dipole in small fields, in PySCF (10 atoms): 1,435 s on 8 vCPUs (AMD EPYC).", "ωB97X-D3(BJ) single points of a neutral and its cation, with the neutral's Hartree–Fock orbitals and G0W0 levels, in PySCF (10 atoms): 147 s on 8 vCPUs (Intel Xeon)."]}